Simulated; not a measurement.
{"formula": "MgAl2Te2Se2", "space_group": "C2", "property": "band gap under pressure", "method": {"name": "r²SCAN+rVV10, from cells of slightly less and more volume with the shape and atoms relaxed, at 0 K", "program": "dft", "known_error": "In our tests of r²SCAN on nine mostly stiff crystals without moments, the gap's dE/d ln V was on average 1.0 eV from the measured one and its dE/dP 7 meV per GPa, though a soft crystal's error per GPa can be many times that."}, "notes": ["The slopes leave out spin–orbit coupling, which can change them.", "The remaining notes are on the crystal's structure and ground state.", "The gap in r²SCAN+rVV10 is typically 20 to 30% too narrow, by our tests.", "With spin–orbit coupling a gap in r²SCAN+rVV10 is usually too narrow, so it needn't be nearer the real one than the gap without."], "caution": "Some of these results are doubtful; see the notes after them.", "structure": {"cell": {"a": 8.35, "b": 11.125, "c": 5.927, "beta": 133.2}, "sites": [["Mg", "2a", 0, 0, 0], ["Al", "2a", 0, 0.4936, 0], ["Al", "2b", 0, 0.7287, 0.5], ["Te", "4c", 0.2256, 0.3515, 0.4817], ["Se", "4c", 0.2258, 0.6212, 0.984]], "relaxed_in": "r²SCAN+rVV10", "starting_structure": "a calculated one from the Open Quantum Materials Database"}, "values": {"gap_slope_with_pressure_meV_per_GPa": null, "gap_slope_with_log_volume_eV": null, "least_direct_gap_slope_with_log_volume_eV": null, "hydrostatic_bulk_modulus_GPa": 36.1}, "ground_state": {"method": "r²SCAN+rVV10", "program": "dft", "energy_above_hull_meV_per_atom": 14, "band_gap_eV": 2.41, "band_gap_with_spin_orbit_eV": 2.29, "magnetic_order": "none"}, "notes_on_the_results": {"notes": ["With 2% less and more volume (steps of 0.02 in ln V), and the shape and atoms relaxed, the pressure changes by +0.75 and −0.69 GPa, which is a bulk modulus of 36.1 GPa. Each 1% of volume changes a by 0.28%, b by 0.33% and c by 0.33%, and the angles too.", "The r²SCAN+rVV10 gap changes by −7 meV when squeezed and by −6 meV when stretched. Those make no single slope. The squeezed side alone gives a dE/d ln V of 0.33 eV and the stretched side −0.28, and neither counts as a result.", "The least direct gap changes by −22 meV when squeezed and by +9 meV when stretched. Those make no single slope. The squeezed side alone gives a dE/d ln V of 1.11 eV and the stretched side 0.44, and neither counts as a result."]}, "run_times": {"this_property": ["r²SCAN+rVV10 relaxation in a fixed cell, 9 runs (7 atoms, 200 k-points): from 13 s (1 step) to 33 s (4 steps) on 16 vCPUs (AMD EPYC), summing to 3.3 min.", "r²SCAN+rVV10 single point with band energies, 3 runs (7 atoms, 48 k-points): from 13 s to 16 s (both of those: bands at 52 k-points) on 4 vCPUs (AMD EPYC), summing to 45 s.", "Together these used 55 vCPU-minutes."]}}